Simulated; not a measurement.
{"formula": "BaSnF6", "space_group": "Fm-3m", "property": "spin–orbit splittings at the band edges", "method": {"name": "r²SCAN with spin–orbit coupling", "program": "dft", "known_error": "In our tests on 11 semiconductors with no atom heavier than tellurium, r²SCAN's split-off energies were typically 5% under the measured ones (in Carrier and Wei, arXiv:cond-mat/0403409), while its gaps are usually too narrow, and its spin splittings have had only one test against measurement (Sakano et al., arXiv:1205.3005)."}, "notes": ["The bands, and so the gap, were made self-consistent with spin–orbit coupling, with no atom moved.", "The crystal has an inversion, which with time reversal keeps every level twofold, so no band's spins are split.", "The remaining notes are on the crystal's structure and ground state.", "The gap of a halide in r²SCAN is typically 25 to 35% too narrow, by our tests."], "caution": "The crystal's structure or ground state is in some doubt; see the notes after the results.", "structure": {"cell": {"a": 9.119}, "sites": [["Ba", "4a", 0, 0, 0], ["Sn", "4b", 0.5, 0.5, 0.5], ["F", "24e", 0.2837, 0, 0]], "relaxed_in": "r²SCAN", "starting_structure": "a calculated one from the Alexandria database"}, "values": {"r²SCAN_gap_without_the_coupling_eV": 6.82, "r²SCAN_gap_with_the_coupling_eV": 6.81, "valence_top_at": "Γ", "conduction_bottom_at": "Γ", "valence_split_off_energy_eV": 0.032, "valence_spin_splitting_meV": 0, "valence_spin_splitting_coefficient_α_eV_Å": 0, "conduction_spin_splitting_meV": 0, "conduction_spin_splitting_coefficient_α_eV_Å": 0}, "ground_state": {"method": "r²SCAN", "program": "dft", "energy_above_hull_meV_per_atom": 60, "magnetic_order": "none"}, "notes_on_the_results": {"notes": ["Without the coupling, the valence edge at Γ is a threefold level. With it, the edge there is fourfold, counting spins, and a twofold level lies 32 meV lower, which is the split-off energy.", "Without the coupling, the conduction edge isn't a threefold level that lies clear of the other bands, so it gets no split-off energy.", "The remaining notes are on the crystal's structure and ground state.", "The crystal lies 60 meV per atom above another structure of this formula, one from the Materials Project in space group R-3."]}, "run_times": {"this_property": ["r²SCAN+SOC single point with band energies (8 atoms, 4×4×4 k-mesh, with a search for the band edges over many further k-points): 10 s on 16 vCPUs (Intel Xeon)."]}}